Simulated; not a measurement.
{"formula": "U3NpOs2", "space_group": "Cm", "property": "Mössbauer parameters", "of": {"nucleus": "189Os"}, "method": {"name": "r²SCAN", "program": "dft", "known_error": "These runs use the DFT code's usual PAW data, as the ground state did."}, "notes": ["The parameters are for atoms at rest. Velocities are for the γ ray of 36.2 keV. The coupling is eQVzz, for the ground level's tabulated quadrupole moment Q of +860 mb (Stone, IAEA, INDC(NDS)-0833, 2021). A site's number counts its element's sites in the structure's order.", "The hyperfine field rests on the calculated magnetic order, leaves out its orbital and dipolar parts, which can be as large, and isn't given as a value. It has hardly been tested at this nucleus, and may be several times off.", "The isomer shift is against a source of ¹⁸⁹Ir, from the density at the nucleus by a straight line that is fitted to the measured shifts of 5 sites. So few sites, none of them in an alloy, make the known error itself unsure, and three of them are complex ions, which we calculated in salts of our own choice. We haven't compared this nucleus's calculated couplings with measured ones.", "Spin–orbit coupling is left out, which can move the gradients at and beside U, Np and Os. In our tests it moved some heavy elements' by next to nothing, and Bi's in Bi₂Se₃ by over half.", "The gradients are those of the magnetic state, whose order, uneven filling of the orbitals or slight distortion can give a site a gradient or an asymmetry that the structure's symmetry forbids.", "The remaining notes are on the crystal's structure and ground state.", "A partly filled 5f shell has several states in r²SCAN, and a calculation can end in one that is up to 0.1 eV per atom above the lowest, with another gap and another ranking of the magnetic orders. In our tests, r²SCAN's volumes for metals with moments on uranium, plutonium or americium ran from 6% too small to 15% too large.", "The ground state's moments on uranium and neptunium are the spins alone, without the orbital moments that spin–orbit coupling brings. The real moments on uranium and neptunium, and their order, may be quite different, and in many such metals they vanish.", "DFT can miss strong correlation in the 5f bands of uranium and neptunium, so the real states at the Fermi level may be quite different.", "r²SCAN can give a metal moments that are too large, or that the real one lacks, and can choose the wrong order."], "values": {"sites": {"Os1": {"isomer_shift_mm_per_s": -0.99, "quadrupole_coupling_mm_per_s": 4.19, "Vzz_1e21_V_per_m2": 5.89, "asymmetry": 0.2, "Vzz_axis": "towards a neighbouring Os", "contact_hyperfine_field_T": null}, "Os2": {"isomer_shift_mm_per_s": -1.01, "quadrupole_coupling_mm_per_s": 4.27, "Vzz_1e21_V_per_m2": 5.99, "asymmetry": 0.06, "Vzz_axis": "towards a neighbouring Os", "contact_hyperfine_field_T": null}}, "mean_isomer_shift_mm_per_s": -1.0}, "structure": {"cell": {"a": 10.125, "b": 4.567, "c": 5.93, "beta": 126.45}, "sites": [["U", "2a", 0, 0, 0], ["U", "2a", 0.0225, 0, 0.4563], ["U", "2a", 0.3499, 0, 0.37], ["Np", "2a", 0.338, 0, 0.9267], ["Os", "2a", 0.6462, 0, 0.9126], ["Os", "2a", 0.7057, 0, 0.4617]], "relaxed_in": "r²SCAN", "starting_structure": "a calculated one from the Alexandria database"}, "ground_state": {"method": "r²SCAN", "program": "dft", "energy_above_hull_meV_per_atom": 42, "magnetic_order": "antiferromagnetic", "kind_of_order_is_decided_in_this_method": false}, "notes_on_the_results": {"notes": ["At Os1 the calculation gives a contact hyperfine field of size 30.2 T.", "At Os2 the calculation gives a contact hyperfine field of size 28.8 T.", "By Löwdin's projections in the DFT code, Os1's d orbitals hold 6.72 electrons, and dxy + dx²−y² − (dxz + dyz)/2 − dz² is +0.11, with z along the axis of Vzz; Os2's d orbitals hold 6.72 electrons, and dxy + dx²−y² − (dxz + dyz)/2 − dz² is +0.11, with z along the axis of Vzz. These counts move charge from anions to cations, so they compare only between sites with like neighbours, and to about 0.03 electron. A positive imbalance makes Vzz more positive, but uneven p orbitals, which aren't counted, often outweigh it."]}, "run_times": {"this_property": ["r²SCAN single point with electric field gradients (12 atoms, 980 k-points, spin-polarised): 2.8 min on 16 vCPUs (Intel Xeon).", "r²SCAN single point with electric field gradients on a coarser k-mesh as a check (12 atoms, 480 k-points, spin-polarised): 3.4 min on 16 vCPUs (Intel Xeon).", "r²SCAN single point (12 atoms, 480 k-points, spin-polarised): 7.3 min on 16 vCPUs (Intel Xeon).", "Together these used 3.6 vCPU-hours."]}}